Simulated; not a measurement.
{"formula": "Au7GaSn2Sb2", "space_group": "I4/mmm", "property": "Mössbauer parameters", "of": {"nucleus": "121Sb"}, "method": {"name": "r²SCAN", "program": "dft", "known_error": "In our tests its isomer shifts missed 16 measured ones by 0.5 mm/s on average, and its quadrupole couplings missed 83 measured ones of various elements, three of them Sb's, by 10% in the median."}, "notes": ["The parameters are for atoms at rest. Velocities are for the γ ray of 37.13 keV. The coupling is eQVzz, for the ground level's tabulated quadrupole moment Q of −543 mb (Stone, IAEA, INDC(NDS)-0833, 2021).", "The isomer shift is against InSb, from the density at the nucleus by a straight line that is fitted to the measured shifts of 16 sites. In our tests that line put InSb itself at +0.47 mm/s, and not at zero. How well it ranks similar crystals hasn't been tested.", "Spin–orbit coupling is left out, which can move the gradients at and beside Au, Sn and Sb. In our tests it moved some heavy elements' by next to nothing, and Bi's in Bi₂Se₃ by over half."], "values": {"sites": {"Sb": {"isomer_shift_mm_per_s": -2.61, "quadrupole_coupling_mm_per_s": 3.01, "Vzz_1e21_V_per_m2": -6.87, "asymmetry": 0, "Vzz_axis": "along c (towards a neighbouring Au)"}}}, "structure": {"cell": {"a": 4.103, "c": 32.323}, "sites": [["Au", "2a", 0, 0, 0], ["Au", "4e", 0, 0, 0.2037], ["Au", "8g", 0, 0.5, 0.0642], ["Ga", "2b", 0, 0, 0.5], ["Sn", "4e", 0, 0, 0.1208], ["Sb", "4e", 0, 0, 0.2873]], "relaxed_in": "r²SCAN", "starting_structure": "a calculated one from the Alexandria database"}, "ground_state": {"method": "r²SCAN", "program": "dft", "energy_above_hull_meV_per_atom": 89, "magnetic_order": "none"}, "notes_on_the_results": {"notes": ["By Löwdin's projections, Sb's valence shell holds 1.88 s and 3.33 p electrons, of which the p orbital along the axis of Vzz holds 1.10 electrons, and the two across it 1.11 each on average. These counts move charge from anions to cations, so they compare only between sites with like neighbours, and to about 0.03 electron. In our tests an imbalance of under 0.2 electron followed the gradient poorly. In a few test crystals an s electron was worth about −19 mm/s of shift, and a p electron +1."]}, "run_times": {"this_property": ["r²SCAN single point with electric field gradients (12 atoms, 676 k-points): 11 s on 16 vCPUs (AMD EPYC).", "r²SCAN single point with electric field gradients (12 atoms, 324 k-points): 65 s on 4 vCPUs (Intel Xeon).", "r²SCAN single point (12 atoms, 324 k-points): 86 s on 4 vCPUs (Intel Xeon).", "Together these used 13 vCPU-minutes."]}}